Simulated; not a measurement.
{"formula": "Ba7SnBi2O2", "space_group": "I4/mmm", "property": "electronic permittivity and Born charges", "method": {"name": "HSE06 perturbation theory, with the ions held, on the structure from r²SCAN+rVV10", "program": "dft", "known_error": "In our tests of HSE06 on 19 crystals without moments, the electronic permittivity was typically 2% from the measured one, and at worst 35% too low."}, "notes": ["The structure's stability wasn't tested in HSE06.", "The remaining notes are on the crystal's structure and ground state.", "Without spin–orbit coupling, the gap in r²SCAN+rVV10 of a compound of Pb, Bi or Po can be far wider than the real one, as it is in PbTe and Bi₂Te₃."], "caution": "Some of these results are doubtful; see the notes after them.", "values": {"electronic_permittivity": null, "refractive_index": null, "principal_refractive_indices": null, "birefringence": null, "reflectance_below_the_gap": null, "electronic_polarisability_Å3_per_formula_unit": null, "electronic_permittivity_tensor": null, "born_charges_e": null}, "structure": {"cell": {"a": 5.357, "c": 29.175}, "sites": [["Ba", "2a", 0, 0, 0], ["Ba", "4e", 0, 0, 0.1987], ["Ba", "8g", 0, 0.5, 0.0937], ["Sn", "2b", 0, 0, 0.5], ["Bi", "4e", 0, 0, 0.3204], ["O", "4e", 0, 0, 0.0955]], "relaxed_in": "r²SCAN+rVV10", "starting_structure": "a calculated one from the Alexandria database"}, "ground_state": {"method": "r²SCAN+rVV10", "program": "dft", "energy_above_hull_meV_per_atom": 6, "magnetic_order": "none"}, "notes_on_the_results": {"notes": ["The numbers that follow are only as calculated, and are too unsure to count as results. The response to a field didn't converge with the k-points of our usual mesh, and no finer one was run.", "Electronic permittivity ε∞, with the ions held: 11.03 in the plane of a and b and 9.07 along c, with a mean of 10.38. Well below the gap and above the vibrations, the mean gives a refractive index of 3.222, and the birefringence is 0.310, with the lower index for a field along c.", "Born charges in e, as means over directions: Ba1 +3.15 (principal values +1.88, +3.79 and +3.79), Ba2 +2.76, Ba3 +2.63 (principal values +2.31, +2.55 and +3.03), Sn −5.15 (principal values −5.94, −5.94 and −3.57), Bi −3.83, O −3.19 (principal values −3.38, −3.38 and −2.82).", "Where the gap without exact exchange is narrow or closed, as it is here, HSE06's electronic permittivity can be far off.", "Spin–orbit coupling closes the gap in r²SCAN+rVV10, so these values, which leave it out, may be far off."]}, "run_times": {"this_property": ["HSE06 single point (12 atoms, 25 k-points): 22 s on 16 vCPUs (Intel Xeon).", "HSE06 DFPT permittivity and Born charges with their ground state (12 atoms, 25 k-points): 15 min on 32 vCPUs (Intel Xeon).", "Together these used 8.3 vCPU-hours."]}}